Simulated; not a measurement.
{"series": "SiICH2CHCH2*, on the clean faces of conductors", "what_changes": "the face", "about": "These values are gathered from the members' own records, and the series may have further members that aren't given here. A pair of members is compared in the methods that have both. The methods disagree on it if two put it in opposite orders, each by more than any stated margin, and it's otherwise too close to tell if one is within that margin. Signs are counted likewise. A percentage is null where the mean size is within the margin. Agreement between methods doesn't show that they're right.", "quantities": [{"quantity": "the energy of 3 CH4(g) + SiH4(g) + HI(g) → SiICH2CHCH2* + 6 H2(g), in eV", "methods_and_checks": ["Plane-wave PAW DFT. rev-vdW-DF2 made the structures and vibrations, from starts that learned potentials proposed, and r²SCAN+rVV10, optB88-vdW and RPBE are single points on those structures. optB88-vdW is close kin to rev-vdW-DF2, so their agreement shows little, and RPBE has no dispersion, so it binds large fragments too weakly. A star marks what is adsorbed. Each fragment is alone in its cell on a clean face, where a film that grows is crowded and rough. Energies are electronic, with no zero-point energy unless they say so. Against 9 binding energies of H, O and small molecules on Ru, Rh and Ir, derived from measurements, the mean absolute error was 0.33 eV (29% of the mean size) in rev-vdW-DF2, 0.49 (43%) in r²SCAN+rVV10, 0.33 (29%) in optB88-vdW and 0.29 (25%) in RPBE. In rev-vdW-DF2, all of them were too strong. RPBE's error is mostly that of NH₃ and two alkanes, which it binds too weakly or not at all. In rev-vdW-DF2, 7 differences between them of over 0.2 eV (0.61 on average) were 25% off, and 100% had the right sign. So rev-vdW-DF2 missed our pass mark (0.2 eV and 25%, with differences under 50% off and 85% right in sign). Trends between faces are barely tested. No measured case had a halogen, a precursor or a large ligand, or was on Mo or a compound."], "members": [{"member": "CoSi(100)", "rev-vdW-DF2": -0.42, "r²SCAN+rVV10": -0.31, "optB88-vdW": -0.25, "RPBE": 1.44}, {"member": "CoSi₂(110)", "note": "It moves an atom of the slab by 0.83 Å, so it doesn't simply lie on the face as that was cut.", "rev-vdW-DF2": 0.32, "r²SCAN+rVV10": 0.47, "optB88-vdW": 0.28, "RPBE": 1.94}, {"member": "CoSi₂(111)", "rev-vdW-DF2": 0.86, "r²SCAN+rVV10": 0.85, "optB88-vdW": 0.97, "RPBE": 2.49}, {"member": "IrSi(011)", "rev-vdW-DF2": -0.39, "r²SCAN+rVV10": -0.51, "optB88-vdW": -0.18, "RPBE": 1.46}, {"member": "MnP-type RhSi(011)", "rev-vdW-DF2": 0.19, "r²SCAN+rVV10": 0.4, "optB88-vdW": 0.22, "RPBE": 1.9}, {"member": "NiSi(010)", "rev-vdW-DF2": -0.34, "r²SCAN+rVV10": -0.4, "optB88-vdW": -0.24, "RPBE": 1.47}, {"member": "NiSi(111)", "note": "It moves an atom of the slab by 1.12 Å, so it doesn't simply lie on the face as that was cut.", "rev-vdW-DF2": -0.12, "r²SCAN+rVV10": -0.07, "optB88-vdW": -0.04, "RPBE": 1.54}, {"member": "NiSi₂(111)", "rev-vdW-DF2": 0.75, "r²SCAN+rVV10": 0.94, "optB88-vdW": 0.74, "RPBE": 2.31}, {"member": "PtSi(011)", "rev-vdW-DF2": 0.17, "r²SCAN+rVV10": 0.2, "optB88-vdW": 0.19, "RPBE": 1.75}, {"member": "δ-Ni₂Si(100)", "rev-vdW-DF2": -0.28, "r²SCAN+rVV10": -0.19, "optB88-vdW": -0.15, "RPBE": 1.42}], "agreement": {"margin": 0.05, "all methods but RPBE": {"on_each_member's_sign": {"agree": 9, "disagree": 0, "too_close_to_tell": 1}, "on_each_pair's_order": {"agree": 39, "disagree": 4, "too_close_to_tell": 2}}, "all methods": {"on_each_member's_sign": {"agree": 5, "disagree": 5}, "on_each_pair's_order": {"agree": 36, "disagree": 4, "too_close_to_tell": 5}}, "r²SCAN+rVV10 against rev-vdW-DF2": {"on_each_member's_sign": {"agree": 10, "disagree": 0}, "on_each_pair's_order": {"agree": 40, "disagree": 2, "too_close_to_tell": 3}, "mean_difference": 0.064, "mean_absolute_difference_as_percent_of_the_mean_size": 26.6, "mean_absolute_difference_in_changes_between_members_as_percent_of_their_mean_size": 23.7}, "optB88-vdW against rev-vdW-DF2": {"on_each_member's_sign": {"agree": 9, "disagree": 0, "too_close_to_tell": 1}, "on_each_pair's_order": {"agree": 40, "disagree": 0, "too_close_to_tell": 5}, "mean_difference": 0.08, "mean_absolute_difference_as_percent_of_the_mean_size": 23.4, "mean_absolute_difference_in_changes_between_members_as_percent_of_their_mean_size": 17.6}, "RPBE against rev-vdW-DF2": {"on_each_member's_sign": {"agree": 5, "disagree": 5}, "on_each_pair's_order": {"agree": 37, "disagree": 0, "too_close_to_tell": 8}, "mean_difference": 1.7, "mean_absolute_difference_as_percent_of_the_mean_size": 442.2, "mean_absolute_difference_in_changes_between_members_as_percent_of_their_mean_size": 23.8}}}]}